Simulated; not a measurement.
{"formula": "Cs3Tb2Br9", "space_group": "R-3c", "property": "band gap", "method": {"name": "HSE06, without phonons or spin–orbit coupling", "program": "our DFT code", "known_error": "In our tests on ten ionic halides to which it gave 4 to 6 eV, HSE06 was 1.1 to 2.6 eV narrower than the measured band gap."}, "notes": ["Real 4f levels can lie within the gap, and absorb light below it.", "The remaining notes are on the crystal's structure and ground state.", "Tb is calculated as trivalent, with its 4f electrons held in the core, so their moment and levels are left out. Its PAW file is pslibrary's, regenerated with an added f projector that was set by agreement with VASP."], "values": {"band_gap_eV": 5.11, "gap_type": "direct", "valence_top_at": "Γ", "conduction_bottom_at": "Γ", "least_direct_gap_eV": 5.11}, "structure": {"cell": {"a": 13.544, "c": 19.119}, "sites": [["Cs", "18e", 0.3375, 0, 0.25], ["Tb", "12c", 0, 0, 0.1485], ["Br", "18e", 0.8408, 0, 0.25], ["Br", "36f", 0.0067, 0.1812, 0.416]], "relaxed_in": "r²SCAN+rVV10", "starting_structure": "a measured one from the Crystallography Open Database"}, "ground_state": {"method": "r²SCAN+rVV10", "program": "our DFT code", "energy_above_hull_meV_per_atom": 0, "band_gap_eV": 4.39, "magnetic_order_without_4f_moments": "none"}, "run_times": {"this_property": ["Our DFT code, HSE06 single point with band energies (28 atoms, 9 k-points, bands at 3 k-points): 2.5 min on 32 vCPUs (AMD EPYC)."]}}